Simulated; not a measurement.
{"formula": "FeNiPt4", "space_group": "Cmmm", "property": "phonon-limited electrical resistivity", "method": {"name": "Harmonic phonons and their coupling to each spin's electrons by linear response in PBEsol, without spin–orbit coupling, and then the Boltzmann equation with the spins held in the ground state's order, whose result our own script scales to the converged plasma energies", "program": "dft", "known_error": "It leaves out magnons and disorder of the spins, and in our tests it gave 0.24 to 0.79 times the measured resistivities of seven magnets that are ordered at 300 K, and Fe's current a polarisation of 21%, against 77% measured in a film (arXiv:2412.20531)."}, "notes": ["Ni and Pt are ordered here on sites with like surroundings, over which a real sample may mix them at random. The resistivity is the ordered model's. Scattering by disorder is left out, and can far outweigh the phonons', so the disordered alloy's may be many times higher.", "The mesh of phonons stands for a supercell 11 Å wide.", "The resistivity that is given without an axis is the inverse of the conductivity's mean over directions, any mean free path is a mean too, and each plasma energy a root mean square.", "Magnons and disorder of the spins are left out. They add to the resistivity and mix the two spins' currents, the more so the nearer the ordering temperature is, which isn't calculated here. Spin–orbit coupling, which mixes the spins, is left out too, and may matter with Pt.", "A magnet's phonons are interpolated plainly, with no correction from the mesh for the Fermi surface, which can put λ a fifth or more off.", "These numbers are for spins that are held in order, which can itself make directions differ. If the real crystal orders only below 300 K, or not at all, then at 300 K its current isn't polarised, and any disordered moments may scatter more than the phonons do.", "It's in PBEsol since we don't run r²SCAN's linear response on magnets.", "The remaining notes are on the crystal's structure and ground state.", "r²SCAN can give a metal moments that are too large, or that the real one lacks, and can choose the wrong order."], "caution": "Some of these results are doubtful; see the notes after them.", "values": {"resistivity_300K_microohm_cm": 4.7, "resistivity_by_axis_300K_microohm_cm": {"a": 4.1, "b": 5.7, "c": 4.7}, "current_weighted_mean_free_path_300K_nm": 31, "currents_spin_polarisation_towards_the_majority_percent": 71, "largest_size_of_that_polarisation_along_any_direction_percent": 78, "carriers_by_spin": {"majority": {"plasma_energy_eV": 5.0, "states_at_fermi_level_per_eV_per_atom": 0.2, "electron_phonon_coupling_lambda": 0.13, "transport_electron_phonon_coupling": 0.12}, "minority": {"plasma_energy_eV": 3.5, "states_at_fermi_level_per_eV_per_atom": 0.53, "electron_phonon_coupling_lambda": 0.33, "transport_electron_phonon_coupling": 0.36}}}, "structure": {"cell": {"a": 3.874, "b": 11.269, "c": 3.879}, "sites": [["Fe", "2a", 0, 0, 0], ["Ni", "2c", 0.5, 0, 0.5], ["Pt", "4i", 0, 0.3448, 0], ["Pt", "4j", 0, 0.1581, 0.5]], "relaxed_in": "r²SCAN", "starting_structure": "a guess, made by putting other elements into another crystal's structure, and relaxing or resizing it with learned potentials"}, "ground_state": {"method": "r²SCAN", "program": "dft", "energy_above_hull_meV_per_atom": 0, "magnetic_order": "ferromagnetic"}, "notes_on_the_results": {"notes": ["The values aren't for the structure given, but for the one to which it relaxes again in PBEsol, where its volume is 2.2% smaller. The moments within its atoms' spheres are 10% below the ground state's, and its net moment is 5.27 μB per formula unit, against the ground state's 5.73.", "The current is shared between the spins by Ziman's formula, as if only phonons scattered, and no collision flipped a spin. Its polarisation is then +71% in the mean over directions, and runs from +63% to +78% with the direction.", "Any mean free path isn't scaled to the converged plasma energies, and its convergence wasn't checked. With an eighth of the points on the mesh for the Fermi surface, the resistivity differs by up to 11%. For a spin that carries much of the current, the density of states on the mesh for the Fermi surface is 3% above the converged one, so λ is probably about as much too high. The phonons' own mesh wasn't refined. The phonons were calculated directly at none of the wavevectors that would double the primitive cell, so an instability there could be missed."]}, "run_times": {"this_property": ["PBEsol single point, 2 runs (6 atoms, spin-polarised): 8 s (120 k-points) and 29 s (972 k-points) on 4 vCPUs (Intel Xeon).", "PBEsol relaxation (6 atoms, 480 k-points, spin-polarised, 5 steps): 17 s on 16 vCPUs (Intel Xeon).", "PBEsol DFPT electron–phonon coupling with its ground state and Boltzmann resistivity (6 atoms, 405 k-points, 15-point q-mesh, 7,680-point fine k- and q-mesh, spin-polarised): 33 min on 60 vCPUs (Intel Xeon).", "Together these used 34 vCPU-hours."]}}